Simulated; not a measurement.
{"fragment": "AlH3(N(CH3)3)", "formula": "AlC3H12N", "covered_by": "(MeCp)*, 5 in the cell, or 2.5 a nm²", "abbreviations": {"MeCp": "methylcyclopentadienyl, C6H7"}, "face": "Al₃Sc(111)", "about": "Part of a network of reactions for the thermal atomic layer deposition of Al3Sc on itself. The slab was cut from the crystal at rev-vdW-DF2's lattice (a = 4.094 Å), and is 7.3 Å thick, with its lowest 50% of atoms held and Al and Sc outermost. In rev-vdW-DF2 it had the lowest surface energy of 9 endings of 5 low-index faces that aren't polar, each in its smallest cell, at chemical potentials midway between those of the film's equilibria with its two neighbouring solids. In rev-vdW-DF2's tests of this slab with Cl, CO and an adatom, a finer k-mesh than the energies' moved an energy of adsorption by up to 0.03 eV (2.3%), a wider cell (where the site was the same) by 0.04 eV (2.8%), and more held layers by 0.11 eV (7.6%), where the percentages are of those energies' mean size.", "method": "Plane-wave PAW DFT in our DFT code. rev-vdW-DF2 made the structures and vibrations, from starts that learned potentials proposed, and r²SCAN+rVV10, optB88-vdW and RPBE are single points on those structures. optB88-vdW is close kin to rev-vdW-DF2, so their agreement shows little. RPBE has no dispersion, so it binds large fragments too weakly, to the slab and to each other. A star marks what is adsorbed. Energies are electronic, with no zero-point energy unless they say so. PET-MAD ran with D3 dispersion. The slab is Al84Sc28, with its lowest 56 atoms held, in a cell of 2.03 nm² by 27.5 Å, with a dipole correction. Its k-mesh is 2×2 shifted for structures and 2×2 shifted for energies, which are extrapolated from a Gaussian smearing of 0.2 eV. Each energy had a search for lower electronic states. rev-vdW-DF2's also tested for a magnet, and the other methods have spin only where it found one. In a bond or a structure the slab's atoms are marked (s) and the layer's (l), and z is from the slab's highest atom under the layer alone. Atoms count as bonded within 1.22 times the sum of their covalent radii plus 0.1 Å, and hollows of different stacking aren't told apart. Wavenumbers are with the slab held still, so by the reduced mass the stretch of a bond to one of its atoms is too low, by up to about half where that atom is much the lighter. The layer is held still too, so the stretch of a heavy atom's bond to one of its light atoms can be several times too low. The layer's copies are spectators, and whatever the equation names is added to them. Every structure has that same count, which stay whole on the slab but are arranged anew, and its energy is taken against the layer alone, as its own search arranged it, which needn't be the lowest way. What is added can squeeze the spectators into the rest of a small cell, which can cost more than on a wide face at this coverage. Only a metal atom that is added, bare or in a complex, may bond to spectators, and not if one of its ligands is their like. Any other bond to one counts as another species, and so as another step. Whether such a layer would form, or last at a process's temperature, isn't tested here.", "the_layer_alone_in_rev-vdW-DF2": {"copies_by_their_bonds": {"C to 1 Sc (×5)": 5}, "it_rebuilds_the_face": "It moves atoms of the slab by up to about 1.3 Å."}, "known_errors": ["Against 9 binding energies of H, O and small molecules on Ru, Rh and Ir, derived from measurements, the mean absolute error was 0.33 eV (29% of the mean size) in rev-vdW-DF2, 0.49 (43%) in r²SCAN+rVV10, 0.33 (29%) in optB88-vdW and 0.29 (25%) in RPBE. In rev-vdW-DF2, all of them were too strong. RPBE's error is mostly that of NH₃ and two alkanes, which it binds too weakly or not at all. In rev-vdW-DF2, 7 differences between them of over 0.2 eV (0.61 on average) were 25% off, and 100% had the right sign. So rev-vdW-DF2 missed our pass mark (0.2 eV and 25%, with differences under 50% off and 85% right in sign). Trends between faces are barely tested. No measured case had a halogen, a precursor or a large ligand, or was on Mo or a compound.", "In all 26 whole reactions that were checked against tabulated enthalpies (of metal halides, carbonyls and RuO₄), all four methods put the way from the gaseous precursor to the film too far uphill, by a mean 1.6 to 1.9 eV a molecule (47% to 57% of the mean size). Their spread doesn't show this error, and how it's shared among the steps is unknown.", "That check is of clean faces. Among spectators only two values were checked, water's binding among O on Ru and CO's barrier to burning among O on Rh (with 0.44 of a layer, against the measured 0.5), and the mean absolute error was 0.18 eV (20% of the mean size) in rev-vdW-DF2, 0.33 (37%) in r²SCAN+rVV10, 0.18 (21%) in optB88-vdW and 0.27 (30%) in RPBE. These are too few for a pass.", "A lower arrangement may exist. A fragment that is no step's reactant has seldom had such a start.", "Of 161 random states and tops on covered faces, a search twice as long from another seed found one lower by over 0.1 eV for 29 (18%), by 1.12 eV at most, and only a higher one for 25. It found one for 1 of the 2 that had none.", "In 14 random cases with no spin in the narrower cells, VASP's r²SCAN+rVV10 gave the saddles' heights over their two ends within 0.008 eV of this program's on average (1.0% of their mean size), and 0.04 eV at worst."], "search": "The learned potential PET-MAD relaxed 112 starts, and then 64 changes to the lowest. The starts brought the free molecule down onto the layer or into a hole in it, or took its poses from the clean face, so a lower form may lie behind a barrier. One more lay on top of the layer, with its bonds held until DFT took over. Some were set aside, as it broke up (16 starts). Another learned potential relaxed the lowest again. DFT relaxed 5 of the proposed structures.", "reaction": "AlH3(N(CH3)3)(g) → AlH3(N(CH3)3)*", "its_energy_eV": {"covered": {"rev-vdW-DF2": -0.87, "r²SCAN+rVV10": -0.93, "optB88-vdW": -0.98, "RPBE": 0.52, "range": "1.50 eV, 182% of their mean size (0.11 eV without RPBE)", "signs": "differ, but only by RPBE's"}, "clean": {"rev-vdW-DF2": -1.5, "r²SCAN+rVV10": -1.63, "optB88-vdW": -1.5, "RPBE": -0.69}}, "rise_from_the_clean_face_eV": {"rev-vdW-DF2": 0.63, "r²SCAN+rVV10": 0.69, "optB88-vdW": 0.51, "RPBE": 1.21, "range": "0.70 eV, 92% of their mean size (0.18 eV without RPBE)", "signs": "agree"}, "entrance": "PET-MAD pressed the molecule through the layer onto the slab and lifted it off in several ways, and DFT relaxed only the highest point of the lowest one or two, with the height of its centre held and springs that keep its bonds from stretching far, which can raise it. A point whose layer then moved by over 0.8 Å is passed over, so the easiest way in may be lower. It lay 5.2 Å from the slab, and at -0.39 eV against the free molecule in rev-vdW-DF2. So no clear barrier over the gas was seen, but the potential may hide one further in. The layer moved by up to 0.5 Å in that relaxation, so a point further in may lie higher.", "in_rev-vdW-DF2": {"bonded": "Al to 1 Sc; H to 1 Sc", "bonded_on_the_clean_face": "Al to 2 Al and 1 Sc; H to 1 Sc; H to 1 Al", "bonds_to_the_slab_Å": {"Al1–Sc(s)": [3.12], "H15–Sc(s)": [2.01]}, "own_bonds_Å": {"Al1–N6": 2.11, "C2–N6": 1.48, "N6–C7": 1.48, "N6–C11": 1.48, "Al1–H15": 1.65, "Al1–H16": 1.6, "Al1–H17": 1.6}, "bader_charge_e": -0.1, "bader_charges_e": {"Al1": 2.16, "C2": 0.29, "N6": -1.1, "C7": 0.29, "C11": 0.29}, "work_function_eV": {"the_layer_alone": 3.78, "with_it": 3.3}, "wavenumbers_cm-1": "54 58 69 77 88 135 210 249 252 257 282 302 318 416 422 472 552 605 668 722 816 990 999 1001 1039 1081 1084 1209 1238 1240 1386 1388 1424 1427 1437 1440 1451 1453 1465 1674 1834 1865 2910 2915 2922 3000 3005 3012 3037 3041 3058", "to_the_nearest_spectators_Å": ["H16–H(l) 1.99", "H13–H(l) 2.15", "H17–H(l) 2.24"], "structure_Å": "Al1 0.00 0.00 1.66; C2 2.13 1.16 3.37; H3 1.56 2.09 3.30; H4 2.76 1.06 2.48; H5 2.76 1.17 4.27; N6 1.18 0.02 3.40; C7 0.27 0.15 4.56; H8 0.85 0.14 5.51; H9 -0.28 1.09 4.48; H10 -0.44 -0.69 4.56; C11 1.94 -1.25 3.50; H12 1.23 -2.09 3.52; H13 2.58 -1.34 2.61; H14 2.57 -1.27 4.40; H15 1.34 0.01 0.70; H16 -0.68 -1.40 2.05; H17 -0.74 1.37 2.00; Sc(s) 1.04 0.05 -1.29; H(l) -2.50 -2.15 1.74; H(l) 3.09 -3.08 1.45; H(l) -1.12 3.57 2.25"}, "notes": ["Some of the clean face's values are from a cell of another width.", "AlH3(N(CH3)3)* is bound differently on the clean face (Al to 2 Al and 1 Sc; H to 1 Sc; H to 1 Al), so the two faces' values are of unlike states."], "doubts": ["Some of these results are doubtful; see the notes after them."], "notes_on_the_results": {"doubts": ["AlH3(N(CH3)3)*, with the layer, moves an atom of the slab by about 1.48 Å, so it doesn't simply lie on the face as that was cut.", "On PET-MAD 16 of 112 starts of AlH3(N(CH3)3)* broke up, so it may split where it reaches the slab, as most of those starts put it in a ready hole in the layer. Its state is only the lowest that stayed whole.", "In rev-vdW-DF2 2 of 5 starts of AlH3(N(CH3)3)* on the clean face didn't stay as they were. The lowest of those became AlH2(N(CH3)3)* + H*, 0.21 eV below the given state, which may be short-lived.", "On PET-MAD 14 of 112 starts of AlH3(N(CH3)3)* on the clean face broke up, so it may split as it lands. Its state is only the lowest that stayed whole."]}, "run_times": ["a search for a fragment's layers with the learned potential PET-MAD (229 atoms): 9,139 s on 16 vCPUs (AMD EPYC).", "anneals by molecular dynamics, and relaxations with a learned potential, and not DFT (177 atoms): 82 s on one shared H100.", "relaxations with a learned potential, and not DFT, 2 runs (177 to 194 atoms): 2 s each on one shared H100.", "rev-vdW-DF2 relaxation of a slab in our DFT code, 10 runs (177 to 194 atoms): 425 to 1,012 s each on 16 vCPUs (AMD EPYC, Intel Xeon).", "rev-vdW-DF2 single point on a slab in our DFT code, with a search for lower electronic states, 7 runs (177 to 194 atoms): 67 to 231 s each on 16 vCPUs (AMD EPYC, Intel Xeon).", "a search for a fragment's poses with the learned potential PET-MAD (129 atoms): 1,600 s on 16 vCPUs (AMD EPYC).", "a search for a fragment's poses among spectators with the learned potential PET-MAD (194 atoms): 6,924 s on 16 vCPUs (Intel Xeon).", "r²SCAN+rVV10 single point on a slab in our DFT code, with a search for lower electronic states, 4 runs (177 to 194 atoms): 145 to 222 s each on 16 vCPUs (AMD EPYC).", "optB88-vdW single point on a slab in our DFT code, with a search for lower electronic states, 4 runs (177 to 194 atoms): 60 to 233 s each on 16 vCPUs (AMD EPYC, Intel Xeon).", "RPBE single point on a slab in our DFT code, with a search for lower electronic states, 4 runs (177 to 194 atoms): 46 to 108 s each on 16 vCPUs (AMD EPYC, Intel Xeon).", "rev-vdW-DF2 force constants of an adsorbate by finite differences in our DFT code, 3 runs (194 atoms): 633 to 2,272 s each on 16 vCPUs (AMD EPYC, Intel Xeon).", "rev-vdW-DF2 relaxation with a molecule's height held in our DFT code, with the learned potential PET-MAD choosing the steps (194 atoms): 190 s on 16 vCPUs (AMD EPYC)."]}